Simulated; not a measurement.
{"formula": "LaOs4Sb12", "space_group": "Im-3", "property": "Mössbauer parameters", "of": {"nucleus": "121Sb"}, "method": {"name": "r²SCAN", "program": "dft", "known_error": "In our tests its isomer shifts missed 16 measured ones by 0.5 mm/s on average, and its quadrupole couplings missed 83 measured ones of various elements, three of them Sb's, by 10% in the median."}, "notes": ["The parameters are for atoms at rest. Velocities are for the γ ray of 37.13 keV. The coupling is eQVzz, for the ground level's tabulated quadrupole moment Q of −543 mb (Stone, IAEA, INDC(NDS)-0833, 2021).", "The isomer shift is against InSb, from the density at the nucleus by a straight line that is fitted to the measured shifts of 16 sites. In our tests that line put InSb itself at +0.47 mm/s, and not at zero. How well it ranks similar crystals hasn't been tested.", "Spin–orbit coupling is left out, which can move the gradients at and beside Os and Sb. In our tests it moved some heavy elements' by next to nothing, and Bi's in Bi₂Se₃ by over half."], "values": {"sites": {"Sb": {"isomer_shift_mm_per_s": 0.08, "quadrupole_coupling_mm_per_s": 8.84, "Vzz_1e21_V_per_m2": -20.2, "asymmetry": 0.41, "Vzz_axis": "along ⟨100⟩"}}}, "structure": {"cell": {"a": 9.367}, "sites": [["La", "2a", 0, 0, 0], ["Os", "8c", 0.25, 0.25, 0.25], ["Sb", "24g", 0, 0.1571, 0.3404]], "relaxed_in": "r²SCAN", "starting_structure": "a calculated one from the Materials Project"}, "ground_state": {"method": "r²SCAN", "program": "dft", "energy_above_hull_meV_per_atom": 0, "magnetic_order": "none"}, "notes_on_the_results": {"notes": ["By Löwdin's projections, Sb's valence shell holds 1.65 s and 3.29 p electrons, of which the p orbital along the axis of Vzz holds 1.19 electrons, and the two across it 1.05 each on average. These counts move charge from anions to cations, so they compare only between sites with like neighbours, and to about 0.03 electron. In our tests an imbalance of under 0.2 electron followed the gradient poorly. In a few test crystals an s electron was worth about −19 mm/s of shift, and a p electron +1.", "The remaining notes are on the crystal's structure and ground state.", "The ground state's Fermi level lies about 0.5 eV below a gap of about 0.7 eV, with 1 hole between them for every 17 atoms."]}, "run_times": {"this_property": ["r²SCAN single point with electric field gradients (17 atoms, 8×8×8 k-mesh): 16 s on 16 vCPUs (AMD EPYC).", "r²SCAN single point with electric field gradients (17 atoms, 6×6×6 k-mesh): 22 s on 4 vCPUs (AMD EPYC).", "r²SCAN single point (17 atoms, 6×6×6 k-mesh): 24 s on 4 vCPUs (AMD EPYC).", "Together these used 7.3 vCPU-minutes."]}}